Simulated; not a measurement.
{"formula": "NiO", "space_group": "Fm-3m", "property": "quasiparticle band gap", "method": {"name": "G₀W₀ from r²SCAN, without phonons or spin–orbit coupling, but for the values that name the coupling", "program": "VASP 6.6.1", "known_error": "In our tests on 16 magnetic insulators of 3d metals, G₀W₀ from r²SCAN missed the measured gap, mostly an optical one, by 0.35 eV on average and by 1.1 at worst, and was usually too narrow."}, "notes": ["The d orbitals of Ni are filled as in the ground state, but neither r²SCAN nor G₀W₀ has a U.", "Whether the gap is direct is judged in the zone of the magnetic cell, which is twice as large as the crystal's primitive cell and folds its bands.", "Excitations within a partly filled d shell can absorb light far below this gap.", "VASP gives the quasiparticle levels, in the ground state's magnetic order, and our own scripts extrapolate them in k-points and basis and interpolate them between k-points.", "The remaining notes are on the crystal's structure and ground state.", "r²SCAN+U can choose the wrong magnetic order, or give one to a crystal that really has none."], "caution": "The crystal's structure or ground state is in some doubt; see the notes after the results.", "values": {"band_gap_eV": 3.66, "gap_type": "indirect", "least_direct_gap_eV": 4.0, "numerical_error_eV": 0.21, "band_gap_with_spin_orbit_eV": 3.65, "band_gap_in_r²SCAN_eV": 2.31, "quasiparticle_weight_at_valence_top": 0.65, "quasiparticle_weight_at_conduction_bottom": 0.79}, "measured": ["The measured band gap is 4 eV, at an unstated temperature, by x-ray emission and absorption, on a powder, taken here to be of the form with space group Fm-3m (Kurmaev et al., Physical Review B, 2008).", "Another published value of the band gap is 4.3 eV, at an unstated temperature, by photoemission and inverse photoemission, taken here to be of the form with space group Fm-3m (quoted by Haupricht et al., arXiv:1210.6675, 2012).", "A measured gap includes the effects of vibrations and of spin–orbit coupling, which usually narrow it, and an optical one is lower again by the exciton's binding. Where the gap is indirect, a value that isn't said to be direct or indirect may be the lowest direct gap.", "Measured: band gap 3.7 eV (rock salt).", "Measured on NiO (R-3m): band gap 3.5 eV (4 K, optical reflectivity).", "Measured on NiO (R-3m): band gap 4.0 eV (powder, O K-edge x-ray emission and absorption).", "Measured: band gap 3.8 eV (rocksalt, reflectance)."], "structure": {"cell": {"a": 4.183}, "sites": [["Ni", "4a", 0, 0, 0], ["O", "4b", 0.5, 0.5, 0.5]], "relaxed_in": "r²SCAN+U (U = 2.4 eV on Ni)", "starting_structure": "a measured one from the Crystallography Open Database"}, "ground_state": {"method": "r²SCAN+U", "program": "our DFT code", "energy_above_hull_meV_per_atom": 0, "band_gap_eV": 3.44, "magnetic_order": "antiferromagnetic"}, "notes_on_the_results": {"notes": ["In r²SCAN+U the conduction-band bottom lies elsewhere.", "By their charge within the atoms' spheres, at the nearest k-points that were calculated, the states at the top are 88% Ni d, and those at the bottom 26% O s and 25% Ni s. At the k-points that were calculated, the lowest empty level with 35% or more of its charge in d orbitals lies 0.22 eV above the bottom. It has 80% in them, with most on Ni. In r²SCAN a d level is the lowest. In these runs r²SCAN's own gap is 2.31 eV, and these two states lie 3.11 eV apart in it. The electrons' permittivity ε∞, in the RPA on r²SCAN's orbitals, is 7.4 on the finest mesh, and 5.5 on the one before. The quasiparticles' weights Z are 0.65 at the top and 0.79 at the bottom.", "Convergence: meshes of 16 and 32 k-points, with the screening and the empty bands cut off at 100 eV, put the two edge states 3.57 eV apart. Extrapolating the mesh changes that by 0.00 eV, and extrapolating the basis by +0.09 eV. These steps are numerical, and only their sum is G₀W₀'s gap. The basis's effect was found on a coarse mesh, with cutoffs of up to 400 eV, and carried to these states by a fit on their orbitals. The gap's numerical error is about ±0.21 eV, mostly from interpolating between the mesh's k-points.", "With spin–orbit coupling and the spins along c, the gap is 3.65 eV and the lowest empty d level lies 0.22 eV above the bottom. The shifts are those of like states in PBEsol+U, at the edges' k-points and others near them in energy. They are found in a fixed potential, so any reordering of the d orbitals is left out.", "The remaining notes are on the crystal's structure and ground state.", "The lowest calculated mixture of competing phases rests on the fitted energy of Ni, with which that metal's compounds are usually off by 0.1 eV for each of its atoms, and seldom by over 0.3. Alloys and other metal-rich compounds of Ni are left out in r²SCAN+U, and one of them might lower the mixture."]}, "run_times": {"this_property": ["Our DFT code, r²SCAN+U single point with band energies (4 atoms, 1,323 k-points, bands at 4 k-points, spin-polarised): 16 s on 4 vCPUs (Intel Xeon)."]}}